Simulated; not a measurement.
{"formula": "Ti2AuZn", "space_group": "Pmmm", "property": "magnetic ordering temperature, exchange couplings and magnons", "method": {"name": "r²SCAN linear response, with a classical Monte Carlo", "program": "The DFT code and UppASD 6.0.2"}, "notes": ["These values belong to the calculated collinear order, which may well not be the real one, and another order would have others.", "The spins are turned slightly, with all the electrons free to relax, and the energy is mapped on E = −Σ J e·e over pairs of unit vectors, so a positive J favours parallel spins.", "The Curie–Weiss temperature is much rougher than an ordering temperature, and can have the wrong sign where couplings compete.", "A coupling's neighbours are the number of such pairs that an atom of its first site has, on average.", "The values leave out spin–orbit coupling.", "The remaining notes are on the crystal's structure and ground state.", "r²SCAN can give a metal moments that are too large, or that the real one lacks, and can choose the wrong order."], "caution": "Some of these results are doubtful; see the notes after them.", "structure": {"cell": {"a": 2.887, "b": 3.923, "c": 5.702}, "sites": [["Ti", "2q", 0, 0, 0.2577], ["Au", "1f", 0.5, 0.5, 0], ["Zn", "1h", 0.5, 0.5, 0.5]], "relaxed_in": "r²SCAN", "starting_structure": "a calculated one from the Alexandria database"}, "values": {"neel_temperature_K": 212, "mean_field_temperature_K": 346, "curie_weiss_temperature_K": 273, "model_keeps_the_order": true, "magnon_bandwidth_meV": 411, "fastest_magnon_speed_km_per_s": 15, "slowest_magnon_speed_km_per_s": 12, "mean_spins_with_what_they_induce_μB": {"Ti": 0.99}, "chief_couplings": [{"pair": "Ti–Ti", "distance_Å": 2.76, "neighbours": 1, "spins": "parallel", "J_meV": 25.8}, {"pair": "Ti–Ti", "distance_Å": 2.89, "neighbours": 2, "spins": "parallel", "J_meV": 21.7}, {"pair": "Ti–Ti", "distance_Å": 2.94, "neighbours": 1, "spins": "parallel", "J_meV": 21.4}, {"pair": "Ti–Ti", "distance_Å": 3.92, "neighbours": 2, "spins": "opposed", "J_meV": 5.0}, {"pair": "Ti–Ti", "distance_Å": 4.0, "neighbours": 2, "spins": "parallel", "J_meV": -4.0}, {"pair": "Ti–Ti", "distance_Å": 4.12, "neighbours": 2, "spins": "parallel", "J_meV": -2.3}, {"pair": "Ti–Ti", "distance_Å": 4.87, "neighbours": 4, "spins": "opposed", "J_meV": -3.6}, {"pair": "Ti–Ti", "distance_Å": 4.9, "neighbours": 2, "spins": "opposed", "J_meV": -5.8}]}, "ground_state": {"method": "r²SCAN", "program": "dft", "energy_above_hull_meV_per_atom": 27, "magnetic_order": "antiferromagnetic"}, "notes_on_the_results": {"notes": ["In this calculation it is a metal.", "All of one atom's couplings add up to: Ti +89.5 meV. In such a sum each counts as positive where it favours this order. The model fades them out between 12 and 24 Å, and each sum is of the faded ones, though the chief couplings are given whole. In the model, parallel spins lie 9.4 meV per spin above this order, with the structure held.", "In the model this order is stable against every small turn, so no spiral, canting or other order lies lower.", "Moments this small change their size as they turn, which the model leaves out, so the temperatures may be wrong by a factor of two or more. Couplings that oppose this order cancel 41% of those that favour it. The Monte Carlo's figure is sensitive to errors in that share.", "The magnons are from linear spin-wave theory without anisotropy. The higher magnons would be broadened by the electrons' spin flips. The model holds these small moments at a fixed size, so its magnons may be far off.", "The response is on a k-mesh of 850 points, with a smearing of 0.1 eV.", "A metal's distant couplings converge slowly. In our test on 142 metals of up to 16 atoms, by the force theorem, a k-mesh 1.5 times as fine, with the couplings faded out by 36 Å, changed the mean-field temperature by a median 1%. It changed those stiffnesses and magnon speeds that we would give as values by a median 3%, and one in ten by over 14%, and it reversed the order's stability against small turns in 9 of the metals.", "The remaining notes are on the crystal's structure and ground state.", "The crystal's relaxation began in space group P4/mmm with 4 atoms in the primitive cell, and didn't keep that symmetry.", "The pattern of the opposed spins is in doubt, since the order that was lowest in rougher runs seems to lack a change of structure by which the ground state gained."]}, "run_times": {"this_property": ["r²SCAN single point (8 atoms, 120 k-points, spin-polarised, light settings): 18 s on 4 vCPUs (Intel Xeon).", "r²SCAN single point with exchange couplings (8 atoms, 850 k-points, spin-polarised): 15 min on 16 vCPUs (Intel Xeon).", "UppASD, classical Heisenberg Monte Carlo temperature scan with the model's ground state and spin waves (4 spins and 3,584 couplings per cell, supercells of some thousands of spins): 9.7 min on 4 vCPUs (AMD EPYC).", "Together these used 4.6 vCPU-hours."]}}